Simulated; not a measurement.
{"formula": "BaSi2O5", "space_group": "C2/c", "property": "point defect", "of": {"defect": "Al on Si's site", "site": ["Si", "8f", 0.237, 0.3758, 0.1795]}, "method": {"name": "r²SCAN supercell at one k-point, searched from several starting structures in PBEsol, relaxed in VASP, given its energies by single points in our DFT code, corrected for its size, and set against HSE06's band edges", "program": "VASP 6.6.1 for the supercells' structures, with our DFT code for their energies, our DFT code for the band edges and the permittivity, and pydefect 0.10.1 for the correction", "known_error": "Twenty-four acceptors' levels were 0.26 eV from measured ones on average, and mostly too deep; formation energies were 0.5 eV off for Schottky and Frenkel pairs, nearly all in halides, and a like calculation of neutral oxygen vacancies was 0.8 eV off. All those tests but the oxygen vacancies' had VASP's energies for the supercells, and not our DFT code's. The cells weren't relaxed again in our DFT code, which would usually change the energies only slightly. A capture's relaxation and emission peak are more sensitive to that."}, "notes": ["The remaining notes are on the crystal's structure and ground state.", "The gap in r²SCAN is typically 20 to 30% too narrow, by our tests."], "caution": "Some of these results are doubtful; see the notes after them.", "structure": {"cell": {"a": 23.231, "b": 4.657, "c": 13.655, "beta": 97.53}, "sites": [["Ba", "4a", 0, 0, 0], ["Ba", "8f", 0.1638, 0.4523, 0.4362], ["Si", "8f", 0.0664, 0.1069, 0.7711], ["Si", "8f", 0.1022, 0.4116, 0.1504], ["Si", "8f", 0.237, 0.3758, 0.1795], ["O", "4e", 0, 0.77, 0.25], ["O", "8f", 0.0705, 0.4665, 0.5498], ["O", "8f", 0.0693, 0.1217, 0.1807], ["O", "8f", 0.0864, 0.0064, 0.3789], ["O", "8f", 0.1077, 0.3792, 0.7476], ["O", "8f", 0.1687, 0.322, 0.1355], ["O", "8f", 0.2297, 0.0072, 0.9061], ["O", "8f", 0.2369, 0.4354, 0.7806]], "relaxed_in": "r²SCAN", "starting_structure": "a measured one from the Crystallography Open Database"}, "values": {"host_band_gap_eV": 6.57, "stable_charges": null, "transition_levels": [{"charges": "0/-1", "above_valence_band_eV": 1.67, "below_conduction_band_eV": 4.91}], "formation_energy_with_fermi_level_at_valence_band_top_eV": {"+1": null, "0": 2.33, "-1": 3.99}, "formation_energy_with_fermi_level_in_mid_gap_eV": 0.71, "growth_for_these_energies": {"favours_the_defect": "most", "chemical_potentials_from_elements_at_0_K_eV": {"Al": -6.97, "Si": -6.91}, "in_equilibrium_with": ["O₂ gas at 1000 K and 1 bar", "solid Ba₂Si₃O₈ from the Materials Project", "solid BaAl₂Si₂O₈ from the Materials Project"]}, "unpaired_electrons": {"0": 1, "-1": 0}, "capture_of_a_carrier": {"charge_before": 0, "captures": "electron", "zero_phonon_line_eV": 4.91, "relaxation_energy_eV": 1.68, "mean_phonon_energy_meV": 57, "huang_rhys_factor": null, "classical_barrier_to_nonradiative_capture_eV": null, "emission_peak_if_radiative_eV": 3.23, "emission_width_at_300_K_eV": 0.81}}, "ground_state": {"method": "r²SCAN", "program": "our DFT code", "energy_above_hull_meV_per_atom": 0, "magnetic_order": "none"}, "notes_on_the_results": {"notes": ["Charges from +1 to −1 were calculated, in a supercell of 96 atoms whose images lie 9.3 Å apart. There, at one mean-value k-point, away from Γ, VASP relaxed 13 defect structures with PBEsol, and then, with r²SCAN, the best at each charge that the defect held. A relaxation stops, often at its first step in the second functional, once it is predicted to gain under 4 meV more in the first or 8 meV in the second, and that gain is counted. One that runs out of steps may have up to 50 meV left. The size correction (after Kumagai and Oba) uses a static permittivity of 6.7 to 9.2 by axis. Of three sites it is on the one that is lowest at a charge of −1, by 0.05 and 0.07 eV in PBEsol. Its other charges were started only there, and on another site its levels may differ.", "Aligned by the mean electrostatic potential, HSE06's valence-band top lies 0.81 eV below r²SCAN's, and its conduction-band bottom 0.31 eV above r²SCAN's, whose gap is 5.45 eV with the supercell's settings. Unless it is said below, a deep level stays put while those edges move, so its depth changes by that edge's shift.", "The formation energies and levels are from single points in our DFT code with r²SCAN, at the same k-point, on the structures that VASP relaxed: the perfect cell's and the defect's at charges of +1, 0 and −1. The elements' energies are our DFT code's too, as the chemical potentials are. The structures, the spins, the orbitals that decide which states count and the relaxation that follows a capture are VASP's. So are r²SCAN's own gap and band edges above.", "It isn't known whether the defect can turn positive.", "At a charge of −1, it has 4 O at 1.71 to 1.76 Å, where Si had 4 O at 1.58 to 1.64 Å. At a charge of 0, with one unpaired electron and 77% of the atoms' spin on one O, it has 4 O at 1.72 to 1.80 Å, where Si had 4 O at 1.58 to 1.64 Å.", "At a charge of +1 it or the atoms near it can rearrange, but the best such structure that was found didn't come out stable: it has 4 O at 1.67 to 1.83 Å, where Si had 4 O at 1.58 to 1.64 Å, and lies 0.6 Å off the site, and one O atom has moved 1.4 Å off its site, and two O have formed a bond of 1.56 Å.", "At a charge of 0 the defect can capture an electron from the conduction-band bottom, which frees 4.91 eV. The atoms then move, by 6.6 amu^½ Å in mass-weighted distance, and give 1.68 eV to phonons, so the emission peaks at 3.23 eV. Of that relaxation, 0.44 eV is the correction for the cell's size, mostly for the ions' polarisation beyond it. The motion and its forces are only those within the cell. By the forces that set off that motion, the phonons' mean energy is 57 meV. That makes the band 0.73 eV wide at half its height in the cold, and 0.81 eV at 300 K. The classical barrier to capture and the Huang–Rhys factor are too sensitive to the small forces that were left on the initial structure to be given. Any error in HSE06's gap passes into these energies. Stiff modes rule the phonons' mean energy, and far softer ones the atoms' motion, so a Huang–Rhys factor made from that energy couldn't be trusted. In our tests in GaN, this method's emission peaks were 0.15 to 0.9 eV too low.", "O₂ is taken as no richer than at 1000 K and 1 bar, and all else is at 0 K. With the Fermi level less than 2.58 eV below the conduction-band bottom its energy is below zero, so it would form until it had pushed the Fermi level back.", "Only the nearest neighbours are listed, so longer bonds may be left out. HSE06 often makes so wide a gap too narrow, by a few tenths of an eV or, in the widest, by over 2 eV, so levels may lie further from one edge or both than is given, and one just inside the true gap may be missed. The edges' error also passes into the formation energies of charged states, and of those with a shallow or localised carrier.", "Another form of this crystal is 5 meV per atom lower, so this one may be unstable to a distortion that this supercell can't hold.", "With two or more holes, this defect may have a lower structure than the search found, since two O atoms can then bond, and not every pair was tried. So the values that this is likeliest to change aren't given, and the others are for the structures that were found."]}, "run_times": {"this_property": ["Our DFT code, r²SCAN single point (48 atoms, 15 k-points): 13 s on 16 vCPUs (AMD EPYC).", "Our DFT code, r²SCAN single point, 4 runs (96 atoms, 1 k-point): from 27 s to 72 s (spin-polarised) on 4 vCPUs (Intel Xeon), summing to 3.0 min.", "Our DFT code, HSE06 single point (48 atoms, 10 k-points): 2.6 min on 32 vCPUs (AMD EPYC).", "Our DFT code, r²SCAN single point with band energies (48 atoms, 48 k-points, bands at 4 k-points): 21 s on 16 vCPUs (AMD EPYC).", "Our DFT code, r²SCAN DFPT Γ-point phonons, permittivity and Born charges with their ground state (48 atoms, 15 k-points, further k-points of its own for the field's response): 2.3 min on 16 vCPUs (AMD EPYC).", "pydefect, finite-size charge corrections, 14 runs: 2 to 4 s each on 4 vCPUs, summing to 35 s.", "Its runs, timed or not, include those on the perfect crystal, and any on an element, but not those behind its hull of competing phases."]}}